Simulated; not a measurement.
{"material": "Si₀.₃₄₃₇₅Ge₀.₆₅₆₂₅/Si₀.₀₉₃₇₅Ge₀.₉₀₆₂₅ on Ge(001)", "family": "junctions of silicon, germanium and tin", "design": {"substrate": "Ge", "face": "001", "first": "Si0.34375Ge0.65625", "second": "Si0.09375Ge0.90625"}, "junction": "Si₀.₃₄₃₇₅Ge₀.₆₅₆₂₅/Si₀.₀₉₃₇₅Ge₀.₉₀₆₂₅ on Ge(001)", "substrate": "Ge", "face": "001", "method": "VASP. Each layer is strained to the substrate's lattice and relaxed in r²SCAN+rVV10. Its band edges are HSE06's, plus the shift that spin–orbit coupling gives the valence edge in r²SCAN. A superlattice of the two, relaxed in r²SCAN, lines them up. An alloy's conduction edge is the centre of its lowest unfolded valley. Its valence edge comes from the centre of its cell's three top levels, split again by the standard three-band formula, with its parents' calculated splitting under this strain and the cell's own strength of spin–orbit coupling.", "check_against_measurements": {"summary": "Against 19 measured junctions on (001), the barrier for holes missed by 0.10 eV on average, which passed narrowly. Most were measured by only one laboratory each, 17 have pure silicon as one side, and only three differ in tin, by up to 10%. The four barriers for electrons all join silicon to alloys with at most 35% germanium, so those in germanium-rich or tin alloys are unchecked, as are junctions of germanium with its tin alloys, the (110) face and the gaps.", "properties": {"barrier for holes": {"bar": "met", "least_change_taken_as_resolved": "0.2 eV"}, "barrier for electrons": {"bar": "missed, with only four measured junctions against the six needed, though those were 0.05 eV off on average", "least_change_taken_as_resolved": "0.2 eV"}}}, "limits": "The atoms are at rest and the interfaces abrupt. Each layer is taken as coherent and uniform, whether or not it could be grown so. This method's gaps are mostly too small, by up to about 0.3 eV in cubic III–V compounds, 0.5 in cubic II–VI ones and 0.9 in ZnO, so it can close a narrow gap that is really open. Against the centre of the top levels in cells of 256 atoms, in r²SCAN without spin–orbit coupling, an alloy's valence edge was mostly within 0.04 eV, but up to 0.12 too low in alloys of very unlike anions, whose highest, partly localised level lay up to 0.18 above it. The small cell also mixes the valleys, so the conduction edge can lie 0.3 eV above the cell's lowest level, and is then uncertain by about 0.1.", "definition": "A barrier is the step in energy that a carrier meets in passing from the first layer into the second, as the mean of the superlattice's two interfaces. For electrons it is the second layer's conduction edge less the first's, and for holes the first layer's valence edge less the second's.", "barriers_eV": {"HSE06": {"electrons": 0.182, "holes": -0.102}, "HSE06 with spin–orbit coupling": {"electrons": 0.182, "holes": -0.142}}, "alignment_as_calculated": "of type II, with electrons in the first layer and holes in the second, whose edges lie 0.59 eV apart, though its smaller barrier is near enough to zero for the method's error to change the type", "first_layer": {"material": "Si0.34375Ge0.65625", "cell": "one special quasirandom structure of 32 atoms", "unstrained_a_by_Vegards_law_A": 5.575, "mean_strain_in_plane_percent": 1.35, "strain_along_growth_axis_percent": -1.18, "mean_tensile_stress_in_plane_GPa": 2.2, "mean_bond_lengths_A": {"Ge–Ge": 2.452, "Si–Ge": 2.415, "Si–Si": 2.376}, "band_gap_eV": {"HSE06": 0.772, "HSE06 with spin–orbit coupling": 0.737}, "HSE06_valleys_above_conduction_edge_eV": {"Δ": [0.27, 0.26, 0.0], "X": [0.38, 0.38, 0.14], "L": [0.29, 0.27, 0.27, 0.29], "Γ": [0.93]}, "splitting_of_top_two_valence_bands_from_its_parents_under_this_strain_eV": 0.14, "small_cells_own_highest_level_above_the_valence_edge_eV": -0.0, "structure_before_relaxing": {"cell_A": [[7.99, 0.0, 0.0], [0.0, 7.99, 0.0], [0.0, 0.0, 11.011]], "symbols": ["Ge", "Ge", "Ge", "Si", "Si", "Ge", "Ge", "Ge", "Ge", "Ge", "Si", "Ge", "Si", "Si", "Si", "Ge", "Ge", "Ge", "Ge", "Ge", "Si", "Si", "Ge", "Ge", "Ge", "Si", "Si", "Ge", "Ge", "Ge", "Si", "Ge"], "positions_A": [[0.0, 0.0, 0.688], [1.998, 0.0, 2.065], [1.998, 1.998, 3.441], [0.0, 1.998, 4.817], [0.0, 0.0, 6.194], [1.998, 0.0, 7.57], [1.998, 1.998, 8.946], [0.0, 1.998, 10.323], [0.0, 3.995, 0.688], [1.998, 3.995, 2.065], [1.998, 5.993, 3.441], [0.0, 5.993, 4.817], [0.0, 3.995, 6.194], [1.998, 3.995, 7.57], [1.998, 5.993, 8.946], [0.0, 5.993, 10.323], [3.995, 0.0, 0.688], [5.993, 0.0, 2.065], [5.993, 1.998, 3.441], [3.995, 1.998, 4.817], [3.995, 0.0, 6.194], [5.993, 0.0, 7.57], [5.993, 1.998, 8.946], [3.995, 1.998, 10.323], [3.995, 3.995, 0.688], [5.993, 3.995, 2.065], [5.993, 5.993, 3.441], [3.995, 5.993, 4.817], [3.995, 3.995, 6.194], [5.993, 3.995, 7.57], [5.993, 5.993, 8.946], [3.995, 5.993, 10.323]]}, "structure_after_relaxing": {"cell_A": [[7.99, 0.0, 0.0], [0.0, 7.99, 0.0], [0.0, 0.0, 11.018]], "symbols": ["Ge", "Ge", "Ge", "Si", "Si", "Ge", "Ge", "Ge", "Ge", "Ge", "Si", "Ge", "Si", "Si", "Si", "Ge", "Ge", "Ge", "Ge", "Ge", "Si", "Si", "Ge", "Ge", "Ge", "Si", "Si", "Ge", "Ge", "Ge", "Si", "Ge"], "positions_A": [[0.004, -0.017, 0.681], [1.989, -0.03, 2.094], [1.968, 1.989, 3.489], [-0.003, 2.0, 4.881], [-0.028, 0.01, 6.192], [1.994, -0.026, 7.542], [1.993, 2.025, 8.922], [-0.005, 1.999, 10.332], [-0.031, 4.015, 0.706], [1.994, 4.023, 2.1], [1.993, 5.999, 3.468], [-0.003, 5.989, 4.826], [0.025, 3.984, 6.198], [1.967, 4.021, 7.563], [1.989, 5.968, 8.911], [-0.005, 5.992, 10.27], [3.991, -0.014, 0.687], [6.001, -0.028, 2.093], [6.024, 2.025, 3.468], [4.0, 1.974, 4.861], [4.024, -0.016, 6.212], [5.997, -0.027, 7.54], [5.996, 1.967, 8.914], [3.999, 2.003, 10.327], [4.026, 4.01, 0.712], [5.997, 4.023, 2.1], [5.998, 5.968, 3.447], [4.0, 6.016, 4.803], [3.968, 4.011, 6.219], [6.023, 4.021, 7.562], [6.0, 6.02, 8.905], [3.999, 5.988, 10.265]]}}, "second_layer": {"material": "Si0.09375Ge0.90625", "cell": "one special quasirandom structure of 32 atoms", "unstrained_a_by_Vegards_law_A": 5.63, "mean_strain_in_plane_percent": 0.36, "strain_along_growth_axis_percent": -0.31, "mean_tensile_stress_in_plane_GPa": 0.6, "mean_bond_lengths_A": {"Ge–Ge": 2.448, "Si–Ge": 2.411, "Si–Si": 2.372}, "band_gap_eV": {"HSE06": 0.851, "HSE06 with spin–orbit coupling": 0.776}, "HSE06_valleys_above_conduction_edge_eV": {"L": [0.03, 0.0, 0.0, 0.01], "Δ": [0.18, 0.18, 0.1], "Γ": [0.25], "X": [0.3, 0.33, 0.25]}, "splitting_of_top_two_valence_bands_from_its_parents_under_this_strain_eV": 0.033, "small_cells_own_highest_level_above_the_valence_edge_eV": 0.001, "structure_before_relaxing": {"cell_A": [[7.99, 0.0, 0.0], [0.0, 7.99, 0.0], [0.0, 0.0, 11.223]], "symbols": ["Si", "Si", "Ge", "Ge", "Ge", "Ge", "Ge", "Ge", "Ge", "Ge", "Ge", "Ge", "Ge", "Ge", "Ge", "Ge", "Ge", "Ge", "Si", "Ge", "Ge", "Ge", "Ge", "Ge", "Ge", "Ge", "Ge", "Ge", "Ge", "Ge", "Ge", "Ge"], "positions_A": [[0.0, 0.0, 0.701], [1.998, 0.0, 2.104], [1.998, 1.998, 3.507], [0.0, 1.998, 4.91], [0.0, 0.0, 6.313], [1.998, 0.0, 7.715], [1.998, 1.998, 9.118], [0.0, 1.998, 10.521], [0.0, 3.995, 0.701], [1.998, 3.995, 2.104], [1.998, 5.993, 3.507], [0.0, 5.993, 4.91], [0.0, 3.995, 6.313], [1.998, 3.995, 7.715], [1.998, 5.993, 9.118], [0.0, 5.993, 10.521], [3.995, 0.0, 0.701], [5.993, 0.0, 2.104], [5.993, 1.998, 3.507], [3.995, 1.998, 4.91], [3.995, 0.0, 6.313], [5.993, 0.0, 7.715], [5.993, 1.998, 9.118], [3.995, 1.998, 10.521], [3.995, 3.995, 0.701], [5.993, 3.995, 2.104], [5.993, 5.993, 3.507], [3.995, 5.993, 4.91], [3.995, 3.995, 6.313], [5.993, 3.995, 7.715], [5.993, 5.993, 9.118], [3.995, 5.993, 10.521]]}, "structure_after_relaxing": {"cell_A": [[7.99, 0.0, 0.0], [0.0, 7.99, 0.0], [0.0, 0.0, 11.225]], "symbols": ["Si", "Si", "Ge", "Ge", "Ge", "Ge", "Ge", "Ge", "Ge", "Ge", "Ge", "Ge", "Ge", "Ge", "Ge", "Ge", "Ge", "Ge", "Si", "Ge", "Ge", "Ge", "Ge", "Ge", "Ge", "Ge", "Ge", "Ge", "Ge", "Ge", "Ge", "Ge"], "positions_A": [[0.022, 0.004, 0.731], [1.971, 0.001, 2.083], [1.992, 1.967, 3.478], [-0.025, 1.993, 4.88], [-0.004, 0.005, 6.307], [1.998, 0.005, 7.711], [1.994, 1.994, 9.127], [0.006, 1.966, 10.554], [-0.004, 3.991, 0.708], [1.997, 3.995, 2.104], [1.992, 6.025, 3.478], [0.003, 5.996, 4.904], [-0.0, 3.99, 6.301], [1.993, 3.991, 7.716], [1.993, 5.997, 9.126], [0.001, 6.024, 10.56], [3.972, 0.005, 0.731], [6.02, 0.027, 2.105], [5.996, 1.992, 3.5], [4.018, 1.989, 4.874], [3.999, 0.005, 6.307], [5.993, 0.0, 7.717], [5.999, 1.989, 9.134], [3.992, 1.993, 10.53], [4.0, 3.992, 0.707], [5.993, 3.968, 2.128], [5.996, 5.997, 3.502], [3.99, 6.001, 4.898], [3.995, 3.99, 6.301], [5.997, 3.995, 7.724], [5.998, 6.001, 9.134], [3.996, 5.999, 10.536]]}}, "superlattice_before_relaxing": {"cell_A": [[7.99, 0.0, 0.0], [0.0, 7.99, 0.0], [0.0, 0.0, 33.364]], "symbols": ["Ge", "Ge", "Ge", "Si", "Si", "Ge", "Ge", "Ge", "Ge", "Ge", "Si", "Ge", "Si", "Si", "Si", "Ge", "Ge", "Ge", "Ge", "Ge", "Si", "Si", "Ge", "Ge", "Ge", "Si", "Si", "Ge", "Ge", "Ge", "Si", "Ge", "Ge", "Ge", "Ge", "Si", "Ge", "Ge", "Si", "Ge", "Ge", "Ge", "Ge", "Ge", "Ge", "Si", "Si", "Ge", "Si", "Si", "Ge", "Ge", "Ge", "Ge", "Ge", "Ge", "Ge", "Ge", "Ge", "Ge", "Ge", "Ge", "Ge", "Ge", "Ge", "Ge", "Si", "Ge", "Ge", "Ge", "Ge", "Ge", "Ge", "Ge", "Ge", "Ge", "Ge", "Ge", "Ge", "Ge", "Si", "Si", "Ge", "Ge", "Ge", "Ge", "Ge", "Ge", "Ge", "Ge", "Si", "Ge", "Ge", "Ge", "Ge", "Ge"], "positions_A": [[0.004, 7.973, 0.681], [1.989, 7.961, 2.094], [1.968, 1.989, 3.489], [7.987, 2.0, 4.881], [7.962, 0.01, 6.192], [1.994, 7.964, 7.542], [1.993, 2.025, 8.922], [7.985, 1.999, 10.332], [7.959, 4.015, 0.706], [1.994, 4.023, 2.1], [1.993, 5.999, 3.468], [7.987, 5.989, 4.826], [0.025, 3.984, 6.198], [1.967, 4.021, 7.563], [1.989, 5.968, 8.911], [7.986, 5.992, 10.27], [3.991, 7.977, 0.687], [6.001, 7.962, 2.093], [6.024, 2.025, 3.468], [4.0, 1.974, 4.861], [4.024, 7.974, 6.212], [5.997, 7.963, 7.54], [5.996, 1.967, 8.914], [3.999, 2.003, 10.327], [4.026, 4.01, 0.712], [5.997, 4.023, 2.1], [5.998, 5.968, 3.447], [4.0, 6.016, 4.803], [3.968, 4.011, 6.219], [6.023, 4.021, 7.562], [6.0, 6.02, 8.905], [3.999, 5.988, 10.265], [0.004, 7.973, 11.699], [1.989, 7.961, 13.112], [1.968, 1.989, 14.507], [7.987, 2.0, 15.899], [7.959, 4.015, 11.724], [1.994, 4.023, 13.119], [1.993, 5.999, 14.486], [7.987, 5.989, 15.844], [3.991, 7.977, 11.705], [6.001, 7.962, 13.111], [6.024, 2.025, 14.486], [4.0, 1.974, 15.879], [4.026, 4.01, 11.73], [5.997, 4.023, 13.118], [5.998, 5.968, 14.465], [4.0, 6.016, 15.821], [0.022, 0.004, 17.258], [1.971, 0.001, 18.61], [1.992, 1.967, 20.005], [7.966, 1.993, 21.407], [7.986, 0.005, 22.834], [1.998, 0.005, 24.238], [1.994, 1.994, 25.654], [0.006, 1.966, 27.081], [7.986, 3.991, 17.235], [1.997, 3.995, 18.631], [1.992, 6.025, 20.005], [0.003, 5.996, 21.432], [7.99, 3.99, 22.828], [1.993, 3.991, 24.243], [1.993, 5.997, 25.653], [0.001, 6.024, 27.087], [3.972, 0.005, 17.258], [6.02, 0.027, 18.632], [5.996, 1.992, 20.027], [4.018, 1.989, 21.401], [3.999, 0.005, 22.834], [5.993, 0.0, 24.244], [5.999, 1.989, 25.661], [3.992, 1.993, 27.057], [4.0, 3.992, 17.234], [5.993, 3.968, 18.655], [5.996, 5.997, 20.029], [3.99, 6.001, 21.425], [3.995, 3.99, 22.828], [5.997, 3.995, 24.251], [5.998, 6.001, 25.661], [3.996, 5.999, 27.063], [0.022, 0.004, 28.482], [1.971, 0.001, 29.835], [1.992, 1.967, 31.23], [7.966, 1.993, 32.632], [7.986, 3.991, 28.46], [1.997, 3.995, 29.856], [1.992, 6.025, 31.23], [0.003, 5.996, 32.656], [3.972, 0.005, 28.483], [6.02, 0.027, 29.857], [5.996, 1.992, 31.252], [4.018, 1.989, 32.626], [4.0, 3.992, 28.459], [5.993, 3.968, 29.88], [5.996, 5.997, 31.254], [3.99, 6.001, 32.65]]}, "superlattice_after_relaxing": {"cell_A": [[7.99, 0.0, 0.0], [0.0, 7.99, 0.0], [0.0, 0.0, 33.364]], "symbols": ["Ge", "Ge", "Ge", "Si", "Si", "Ge", "Ge", "Ge", "Ge", "Ge", "Si", "Ge", "Si", "Si", "Si", "Ge", "Ge", "Ge", "Ge", "Ge", "Si", "Si", "Ge", "Ge", "Ge", "Si", "Si", "Ge", "Ge", "Ge", "Si", "Ge", "Ge", "Ge", "Ge", "Si", "Ge", "Ge", "Si", "Ge", "Ge", "Ge", "Ge", "Ge", "Ge", "Si", "Si", "Ge", "Si", "Si", "Ge", "Ge", "Ge", "Ge", "Ge", "Ge", "Ge", "Ge", "Ge", "Ge", "Ge", "Ge", "Ge", "Ge", "Ge", "Ge", "Si", "Ge", "Ge", "Ge", "Ge", "Ge", "Ge", "Ge", "Ge", "Ge", "Ge", "Ge", "Ge", "Ge", "Si", "Si", "Ge", "Ge", "Ge", "Ge", "Ge", "Ge", "Ge", "Ge", "Si", "Ge", "Ge", "Ge", "Ge", "Ge"], "positions_A": [[-0.009, 7.99, 0.679], [1.985, 7.976, 2.088], [1.966, 1.987, 3.505], [7.986, 2.002, 4.891], [7.961, 0.007, 6.191], [1.994, 7.963, 7.54], [1.993, 2.027, 8.919], [7.985, 1.998, 10.331], [7.966, 3.999, 0.707], [1.996, 4.008, 2.106], [1.993, 6.002, 3.453], [7.989, 5.987, 4.82], [0.026, 3.987, 6.199], [1.966, 4.024, 7.562], [1.989, 5.967, 8.909], [7.985, 5.994, 10.264], [4.004, 7.997, 0.703], [6.005, 7.97, 2.111], [6.026, 2.031, 3.48], [4.001, 1.975, 4.869], [4.024, 7.972, 6.21], [5.996, 7.961, 7.537], [5.995, 1.966, 8.91], [3.999, 2.006, 10.326], [4.02, 3.991, 0.705], [5.995, 4.016, 2.094], [5.998, 5.962, 3.442], [3.998, 6.017, 4.796], [3.967, 4.015, 6.219], [6.023, 4.024, 7.56], [6.0, 6.021, 8.901], [3.999, 5.985, 10.26], [0.007, 7.969, 11.699], [1.995, 7.954, 13.115], [1.966, 1.995, 14.492], [7.99, 1.97, 15.878], [7.954, 4.018, 11.717], [1.986, 4.029, 13.11], [1.993, 5.992, 14.495], [7.984, 6.02, 15.851], [3.987, 7.974, 11.696], [5.995, 7.958, 13.097], [6.025, 2.012, 14.476], [3.996, 1.996, 15.858], [4.03, 4.014, 11.734], [6.002, 4.026, 13.127], [5.998, 5.979, 14.469], [4.003, 5.992, 15.829], [0.016, 0.024, 17.237], [1.966, 0.001, 18.598], [1.992, 1.964, 20.001], [7.967, 1.992, 21.407], [7.987, 0.005, 22.836], [1.999, 0.004, 24.238], [1.994, 1.993, 25.654], [0.007, 1.965, 27.083], [7.985, 3.969, 17.223], [1.992, 3.995, 18.63], [1.985, 6.027, 20.0], [0.005, 5.997, 21.436], [7.991, 3.989, 22.829], [1.994, 3.99, 24.244], [1.994, 5.997, 25.656], [0.002, 6.025, 27.091], [3.978, -0.004, 17.262], [6.025, 0.028, 18.632], [5.997, 1.991, 20.029], [4.018, 1.987, 21.399], [4.0, 0.003, 22.832], [5.993, -0.001, 24.245], [5.998, 1.988, 25.663], [3.991, 1.991, 27.058], [4.002, 3.997, 17.248], [6.0, 3.966, 18.658], [6.004, 5.998, 20.029], [3.99, 6.002, 21.417], [3.995, 3.991, 22.825], [5.997, 3.995, 24.252], [5.998, 6.002, 25.665], [3.995, 5.999, 27.067], [0.025, 0.005, 28.488], [1.971, 0.003, 29.848], [1.993, 1.972, 31.244], [7.961, 2.003, 32.642], [7.987, 3.99, 28.464], [2.0, 3.993, 29.859], [1.996, 6.02, 31.237], [-0.001, 5.99, 32.65], [3.969, 0.006, 28.488], [6.02, 0.03, 29.859], [5.996, 1.993, 31.256], [4.024, 1.992, 32.637], [3.999, 3.989, 28.46], [5.991, 3.966, 29.88], [5.993, 5.997, 31.25], [3.995, 6.001, 32.658]]}, "run_times": ["r²SCAN+rVV10 relaxation of a strained layer in VASP, 2 runs (32 atoms): 1,752 to 3,412 s each on 16 vCPUs (AMD EPYC).", "r²SCAN and HSE06 levels of a strained layer in VASP, 2 runs (32 atoms): 2,561 to 5,199 s each on 16 vCPUs (AMD EPYC).", "r²SCAN levels of a strained layer, without and with spin–orbit coupling, in VASP, 2 runs (32 atoms): 534 to 1,207 s each on 16 vCPUs (AMD EPYC).", "r²SCAN relaxation of the superlattice in VASP (96 atoms): 1,169 s on 60 vCPUs (Intel Xeon)."]}